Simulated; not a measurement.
{"formula": "Co3O4", "space_group": "Fd-3m", "property": "relaxed structure and ground state", "method": {"name": "rVV10", "program": "VASP 6.6.1", "in_general": "The crystal is relaxed with density functional theory in VASP, a plane-wave PAW code, using rVV10, a nonlocal van der Waals functional, with spin. DFT starts from a learned potential's guess (PET-MAD or PET-OMat) where that lies near the starting structure, and from the starting structure too where the guess goes far. A few collinear magnetic orders are tried wherever a moment survives, and the relaxation keeps the starting symmetry unless such an order lowers it. All this is at 0 K, for perfectly ordered crystals, without zero-point energy, spin–orbit coupling or a Hubbard U. VASP gives the energies, forces and stresses, and our own optimiser moves the atoms and the cell, with the stress corrected for the finite cutoff.", "caveats": ["This functional's exchange is a GGA's, which makes a magnetic insulator's gap far too narrow, or closes it. In our test rev-vdW-DF2 gave NiCl₂ 1.0 eV, where HSE06 gave 4.2."]}, "notes": ["This functional's exchange is a GGA's, which makes a magnetic insulator's gap far too narrow, or closes it. In our test rev-vdW-DF2 gave NiCl₂ 1.0 eV, where HSE06 gave 4.2."], "values": {"volume_Å3_per_atom": 9.68, "density_g_per_cm3": 5.9, "formation_energy_eV_per_atom": -1.233, "band_gap_eV": 0.4, "least_direct_gap_eV": 0.4, "magnetic_order": "antiferromagnetic", "net_spin_moment_μB_per_formula_unit": 0.0, "largest_atomic_spin_moment_μB": 2.13}, "structure": {"origin_choice": 2, "cell": {"a": 8.155}, "sites": [["Co", "8a", 0.125, 0.125, 0.125], ["Co", "16d", 0.5, 0.5, 0.5], ["O", "32e", 0.2626, 0.2626, 0.2626]], "relaxed_in": "rVV10", "starting_structure": "a measured one from the Crystallography Open Database", "before_relaxation": {"space_group": "Fd-3m", "origin_choice": 2, "cell": {"a": 8.082}, "sites": [["Co", "8a", 0.125, 0.125, 0.125], ["Co", "16d", 0.5, 0.5, 0.5], ["O", "32e", 0.2627, 0.2627, 0.2627]]}}, "measured": ["Measured at 301 K: a = 8.082 Å (Physics and Chemistry of Minerals 17, 168, 1990; COD 9005887). The relaxed volume is 2.7% larger. In the measured cell, the relaxed fractional coordinates put every atom within 0.01 Å of its measured place."], "notes_on_the_results": {"notes": ["Relaxed Co₃O₄: space group Fd-3m, 14 atoms in the primitive cell, 9.68 Å³ per atom, 5.90 g/cm³", "Neighbours: Co1 has 4 O at 1.94 Å [CoO₄ tetrahedron]. Co2 has 6 O at 1.94 Å [CoO₆ octahedron, angles 84 to 96°]. O has 4 Co at 1.94 Å. The shortest Co–Co distance is 2.88 Å.", "Formation energy: −1.233 eV per atom, from ferromagnetic hcp Co (space group P6_3/mmc) and O₂ molecules.", "Magnetism: antiferromagnetic, with no net moment. Spins are opposed in all of the Co1–Co1 pairs at 3.53 Å. The spins form alternating (100) layers, 2.0 Å apart. The moments within atomic spheres, whose radii are about 0.4 of each atom's shortest bond and so grow with it, are Co1 ±2.13, O ±0.05 μB.", "This is the lowest state found from 11 collinear starts. On the structure relaxed from parallel spins, rougher runs with fewer k-points give the states these energies in meV per magnetic atom, by the share of Co1–Co1 pairs that are opposed: this order (all at 3.53 Å), −32; 3/4 at 3.53 Å, −24; half at 3.53 Å, −17.6; parallel, 0. With the full k-points, and relaxed only where that promised a gain, this state lies 34 meV per magnetic atom below parallel spins. Relaxing this order promised next to no gain, so its structure is the one to which the parallel start relaxed. The list leaves out further states, from +1.1 up. The atoms that count as magnetic here are 1/3 of the Co.", "Band gap (rVV10): 0.40 eV, direct, at X."]}, "run_times": {"this_calculation": ["VASP, rVV10 single point, 12 runs (14 atoms): from 47 s (4×4×4 k-mesh, light settings) to 13 min (5×5×5 k-mesh, spin-polarised, light settings) on 16 vCPUs, summing to 57 min.", "VASP, rVV10 single point, 3 runs (28 atoms, 32 k-points, spin-polarised, light settings): 3.1 to 4.2 min each on 32 vCPUs, summing to 11 min.", "The learned potential PET-OMat, finite-difference Hessian to precondition DFT's relaxation (14 atoms): 10 s on 4 vCPUs (AMD EPYC).", "VASP, rVV10 relaxation (14 atoms, 4×4×4 k-mesh, spin-polarised, 4 steps): 5.2 min on 16 vCPUs (AMD EPYC).", "VASP, rVV10 single point with band energies (14 atoms, 5×5×5 k-mesh, bands at 50 k-points, spin-polarised): 4.6 min on 16 vCPUs (AMD EPYC).", "Together these used 24 vCPU-hours."]}}